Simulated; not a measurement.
{"material": "amorphous B₄₂Al₃₉Ba₁₉ oxide", "nominal_atomic_percent": {"Al": 16.22, "B": 17.46, "Ba": 7.9, "O": 58.42}, "how_its_cells_were_made": "The learned potential PET-MAD-S 1.6 cooled 6 melts of about 101 atoms (starting temperature 3200 to 4100 K) at 89 to 110 K/ps, with its pressure corrected to DFT's, to 45% of their starting temperature, and then to 300 K in a few ps. VASP, in r²SCAN+rVV10 without spin, then relaxed each glass's atoms and volume at 0 K. Springs kept the hot anions from pairing. So fast a quench leaves more disorder than a real glass has, and the composition may really crystallise or unmix.", "cell": "Number 3 of 6. One cell's values scatter about the glass's.", "atoms_in_the_cell": {"Al": 16, "B": 18, "Ba": 8, "O": 59}, "structure": {"method": "A learned potential's quench, last relaxed in r²SCAN+rVV10 by our DFT code.", "cubic_cell_side_angstrom": 11.371, "positions_angstrom": {"Al": [[1.05, 5.23, 5.82], [4.22, 7.36, 8.16], [10.81, 7.54, 6.05], [2.92, 10.44, 0.64], [10.11, 0.16, 8.59], [0.77, 1.09, 0.16], [9.47, 4.62, 6.63], [8.1, 6.96, 4.82], [4.76, 2.82, 3.18], [3.94, 5.28, 4.81], [11.26, 2.52, 6.84], [11.23, 6.17, 8.6], [3.0, 3.33, 7.18], [4.78, 6.32, 10.86], [7.0, 7.92, 0.83], [8.3, 1.56, 6.89]], "B": [[2.25, 6.14, 9.78], [5.49, 7.55, 5.99], [8.15, 9.09, 2.99], [7.19, 10.05, 10.31], [0.98, 2.16, 8.93], [1.76, 10.79, 2.9], [2.05, 1.77, 2.52], [1.77, 6.35, 3.49], [5.01, 4.85, 8.68], [10.68, 8.91, 8.45], [4.16, 0.05, 9.93], [7.49, 0.83, 9.29], [4.34, 8.98, 10.33], [2.04, 0.94, 5.83], [9.2, 1.42, 11.07], [0.83, 8.57, 3.6], [6.94, 2.0, 4.39], [7.62, 4.39, 4.57]], "Ba": [[10.29, 9.17, 0.21], [4.72, 11.29, 6.77], [4.32, 8.06, 2.78], [7.88, 7.09, 8.78], [6.51, 0.44, 1.47], [7.46, 4.48, 1.28], [3.7, 3.0, 10.99], [10.29, 10.84, 4.8]], "O": [[4.93, 7.81, 9.79], [0.17, 8.39, 4.74], [4.04, 0.23, 11.32], [4.68, 6.84, 5.14], [3.1, 2.29, 3.15], [4.98, 4.04, 4.36], [1.32, 0.68, 3.05], [6.54, 9.43, 11.35], [7.57, 1.29, 5.35], [8.71, 10.17, 2.41], [4.31, 10.06, 9.49], [8.27, 2.06, 0.38], [1.43, 1.97, 10.15], [1.01, 5.59, 9.75], [4.85, 8.39, 6.92], [10.7, 7.76, 9.21], [1.56, 7.63, 2.9], [3.04, 1.86, 6.29], [10.89, 10.09, 9.12], [11.15, 4.1, 6.02], [8.38, 7.17, 0.18], [0.56, 6.5, 6.95], [5.19, 5.92, 7.85], [4.08, 1.01, 9.05], [3.12, 5.84, 10.82], [7.07, 1.39, 8.16], [1.61, 2.16, 1.29], [3.02, 5.85, 3.38], [8.18, 9.56, 9.58], [2.42, 11.06, 5.55], [0.8, 5.81, 4.22], [5.66, 6.74, 0.9], [9.49, 2.8, 7.07], [10.42, 0.97, 0.07], [5.56, 4.98, 9.97], [5.8, 1.48, 3.84], [9.29, 0.14, 7.09], [5.4, 2.98, 1.56], [9.48, 6.43, 5.8], [7.68, 5.55, 3.81], [3.0, 10.42, 2.41], [6.94, 8.55, 2.5], [1.29, 10.8, 0.26], [8.87, 0.98, 9.69], [9.74, 5.32, 8.25], [11.3, 1.45, 8.4], [3.67, 8.91, 0.14], [10.4, 8.86, 7.11], [0.7, 1.38, 5.79], [2.73, 4.73, 6.06], [6.84, 7.54, 5.92], [7.84, 4.39, 5.9], [4.23, 3.79, 8.34], [2.65, 6.98, 8.75], [1.4, 3.11, 8.0], [6.74, 0.03, 10.11], [8.72, 8.43, 4.06], [0.76, 9.83, 3.05], [7.49, 3.18, 3.85]]}}, "density": {"method": "The volume that VASP's r²SCAN+rVV10 gave after the learned potential's quench.", "known_error": "It was 4% from the measured density (root mean square) in 45 oxide glasses and dense films.", "g_per_cm3": 3.01}, "thermal_conductivity": {"method": "Calculated by the harmonic theory of Allen and Feldman, in r²SCAN+rVV10 without spin, by our plane-wave PAW DFT code. That relaxed the cell's atoms again at its volume, to 0.003 eV/Å, and found its force constants by perturbation theory, at 500 eV and Γ. They were interpolated to 4×4×4 wavevectors, with the long-ranged forces of the Born charges. A mode's diffusivity sums its couplings to the others by the heat flux, and we gave that sum's delta function a Gaussian's standard deviation of 1.5 meV, which is four spacings of the lower half of the modes. The modes have Bose–Einstein statistics, and the structure is frozen at every temperature. Anharmonicity, the long free paths of sound waves, any electrons' heat and a film's interfaces are left out.", "known_error": "It usually reads low, and it failed its check on films. For about 55 bulk oxide glasses at room temperature, it gave a median 0.8 of the measured value, and 0.65 to 1.1 for eight in ten. About a quarter of those were measured as diffusivities, which we multiplied by our own heat capacities. For 19 oxide and nitride films the median was 0.8 too, but that range was 0.5 to 1.6, and it predicted the changes between one laboratory's films no better than assuming none. In–Zn and In–Ga–Zn oxides read 0.45 to 0.75, and no oxide of Hf or Zr could be checked. Other temperatures are nearly unchecked, and the cold values can be much lower still, as Si₃N₄'s was at 100 K.", "cautions": ["Some of these results are doubtful; see the notes after them."], "at_300_k_w_per_m_k": 0.496, "along_x_y_and_z_at_300_k_w_per_m_k": [0.499, 0.537, 0.452], "by_temperature_w_per_m_k": {"100 K": 0.276, "150 K": 0.36, "200 K": 0.42, "250 K": 0.463, "300 K": 0.496, "400 K": 0.541, "500 K": 0.569, "600 K": 0.588}, "notes_on_the_results": {"cautions": ["In this cell, some interpolated modes away from Γ are imaginary, and are left out."]}}, "dielectric_response": {"method": "Perturbation theory in r²SCAN+rVV10 by our DFT code, on a shifted 2×2×2 mesh, with the ions' part from the harmonic modes at Γ. One soft mode can dominate that part in a cell.", "known_error": "These weren't themselves checked against measurements. In 356 oxide cells both constants were a median 2% above those of a method in VASP, whose static constant erred by about 25% against measured oxides. That one was 1.6 to 1.8 times too high for five of nine films with much La or Zr, and only 0.4 to 0.6 of the four highest measured constants, those of Nb₂O₅, SrTa₂O₆, LaLuO₃ and a bismuth borate.", "electronic_dielectric_constant": 2.44, "static_dielectric_constant": 7.19, "mean_born_charges_e": {"Al": 2.59, "B": 2.05, "Ba": 2.56, "O": -1.68}}, "run_times": ["r²SCAN+rVV10 relaxation, perturbation theory with a field and Allen–Feldman sums in our DFT code (101 atoms): 419 s on 16 vCPUs (AMD EPYC)."]}